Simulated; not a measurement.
{"formula": "Cs4Au3Tl", "space_group": "Pmm2", "property": "plasma frequency and Fermi velocity", "method": {"name": "r²SCAN", "program": "The DFT code and BoltzTraP2 26.3.1", "known_error": "In our tests on 28 metals, its plasma frequencies missed the measured ones by 13% in the median and were mostly too high, most of all in the magnets Fe and FeSn, at 1.7 and 2.6 times the measured."}, "notes": ["BoltzTraP2 interpolated the bands from 1859 irreducible k-points. The sums over the Fermi surface are at 300 K, without spin–orbit coupling. The plasma frequency is Drude's, unscreened. All electrons are taken to have one mean free path λ, which isn't calculated. Correlations that make electrons heavier are left out."], "values": {"plasma_frequency_eV": 1.95, "rms_fermi_velocity_1e5_m_per_s": 4.16, "resistivity_times_mean_free_path_1e-16_ohm_m2": 60.9, "lowest_plasma_frequency_eV": 0.48, "highest_plasma_frequency_eV": 2.65, "resistivity_times_mean_free_path_along_best_axis_1e-16_ohm_m2": 35.2, "resistivity_times_mean_free_path_along_worst_axis_1e-16_ohm_m2": 678}, "structure": {"cell": {"a": 4.992, "b": 5.196, "c": 13.383}, "sites": [["Cs", "1a", 0, 0, 0], ["Cs", "1b", 0, 0.5, 0.4789], ["Cs", "1c", 0.5, 0, 0.6787], ["Cs", "1d", 0.5, 0.5, 0.2172], ["Au", "1a", 0, 0, 0.2886], ["Au", "1b", 0, 0.5, 0.7902], ["Au", "1c", 0.5, 0, 0.4041], ["Tl", "1d", 0.5, 0.5, 0.892]], "relaxed_in": "r²SCAN", "starting_structure": "a calculated one from the Alexandria database"}, "ground_state": {"method": "r²SCAN", "program": "dft", "energy_above_hull_meV_per_atom": 47, "magnetic_order": "none"}, "notes_on_the_results": {"notes": ["The plasma frequency is 2.65 eV along a, 2.03 along b and 0.48 along c, with a root mean square of 1.95. On their own k-mesh, these sums have 0.36 states per eV and atom at the Fermi level.", "The resistivity times λ is 35.2 × 10⁻¹⁶ Ω m² along a, 51.7 along b and 678 along c, with a harmonic mean of 60.9.", "The remaining notes are on the crystal's structure and ground state.", "Spin–orbit coupling takes the ground state's density of states at the Fermi level from 0.38 to 0.30 per eV per atom."]}, "run_times": {"this_property": ["r²SCAN single point with band energies (8 atoms, 128 k-points, bands at 54 k-points): 39 s on 4 vCPUs (Intel Xeon).", "r²SCAN single point with band energies, 9 runs (8 atoms, 128 k-points): from 17 s (bands at 120 k-points) to 73 s (bands at 929 k-points) on 16 vCPUs (Intel Xeon), summing to 5.7 min.", "BoltzTraP2, band interpolation and Boltzmann transport, 5 runs (8 atoms, 3 bands): from 2 s (54 irreducible k-points) to 21 s (1,859 irreducible k-points) on 4 vCPUs (Intel Xeon), summing to 35 s.", "Together these used 96 vCPU-minutes."]}}